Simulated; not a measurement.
{"formula": "Np", "space_group": "Pnma", "property": "electric field gradients and quadrupole couplings", "method": {"name": "r²SCAN", "program": "dft", "known_error": "In our tests on 74 crystals, 83 quadrupole couplings of various elements lay typically 10% from the measured ones, and within 25% four times in five, though small ones can be far off."}, "notes": ["Nothing at Np counts as a value, since the f shell may be partly filled, and this calculation can't be relied on for which of its orbitals are filled.", "Spin–orbit coupling is left out, which can move the gradients at and beside Np. In our tests it moved some heavy elements' by next to nothing, and Bi's in Bi₂Se₃ by over half.", "The remaining notes are on the crystal's structure and ground state.", "DFT can miss strong correlation in the 5f bands of neptunium, so the real states at the Fermi level may be quite different."], "caution": "The crystal's structure or ground state is in some doubt; see the notes after the results.", "structure": {"cell": {"a": 6.581, "b": 4.632, "c": 4.769}, "sites": [["Np", "4c", 0.0491, 0.25, 0.2234], ["Np", "4c", 0.319, 0.25, 0.8704]], "relaxed_in": "r²SCAN", "starting_structure": "a measured one from the Crystallography Open Database"}, "values": {"sites": null}, "ground_state": {"method": "r²SCAN", "program": "dft", "energy_above_hull_meV_per_atom": 0, "magnetic_order": "none"}, "notes_on_the_results": {"notes": ["The gradients are for atoms at rest. Vzz is the tensor's principal value of largest size, in 10²¹ V/m², and η its asymmetry. A site's number counts its element's sites in the structure's order.", "At Np1, Vzz = −44.6 at 76° to its shortest bond (to Np) and η = 0.51.", "At Np2, Vzz = −14.1 towards a neighbouring Np and η = 0.22.", "The remaining notes are on the crystal's structure and ground state.", "Its volume ends 5% smaller than in the measured structure from which it began, which is beyond the usual error."]}, "run_times": {"this_property": ["r²SCAN single point with electric field gradients, 2 runs (8 atoms, 800 eV cutoff): 91 s (1,260 k-points) and 5.0 min (2,808 k-points) on 16 vCPUs (AMD EPYC)."]}}